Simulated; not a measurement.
{"formula": "Cr4Ni15Zn", "space_group": "P4/mmm", "property": "plasma frequency and Fermi velocity", "method": {"name": "r²SCAN", "program": "The DFT code and BoltzTraP2 26.3.1", "known_error": "In our tests on 28 metals, its plasma frequencies missed the measured ones by 13% in the median and were mostly too high, most of all in the magnets Fe and FeSn, at 1.7 and 2.6 times the measured."}, "notes": ["BoltzTraP2 interpolated the bands from 4300 irreducible k-points. The sums over the Fermi surface are at 300 K, without spin–orbit coupling. The plasma frequency is Drude's, unscreened. All electrons are taken to have one mean free path λ, which isn't calculated. Correlations that make electrons heavier are left out.", "These are the figures of the magnetic order that is given, and can change much with that order.", "The remaining notes are on the crystal's structure and ground state.", "r²SCAN puts the magnetic metals Cr, Fe and Co too low in energy beside many of their compounds, so one that has been made can seem unstable, most of all where that element is among its competing phases.", "r²SCAN can give a metal moments that are too large, or that the real one lacks, and can choose the wrong order."], "values": {"plasma_frequency_eV": 2.95, "rms_fermi_velocity_1e5_m_per_s": 1.9, "resistivity_times_mean_free_path_1e-16_ohm_m2": 13.9, "lowest_plasma_frequency_eV": 2.17, "highest_plasma_frequency_eV": 3.27, "resistivity_times_mean_free_path_along_best_axis_1e-16_ohm_m2": 11.2, "resistivity_times_mean_free_path_along_worst_axis_1e-16_ohm_m2": 27.3, "spin_polarisation_of_current_percent": 16}, "structure": {"cell": {"a": 3.525, "c": 17.658}, "sites": [["Cr", "2g", 0, 0, 0.1995], ["Cr", "2g", 0, 0, 0.4004], ["Ni", "1c", 0.5, 0.5, 0], ["Ni", "2e", 0, 0.5, 0.5], ["Ni", "2h", 0.5, 0.5, 0.1996], ["Ni", "2h", 0.5, 0.5, 0.3999], ["Ni", "4i", 0, 0.5, 0.1004], ["Ni", "4i", 0, 0.5, 0.2995], ["Zn", "1a", 0, 0, 0]], "relaxed_in": "r²SCAN", "starting_structure": "a calculated one from the Alexandria database"}, "ground_state": {"method": "r²SCAN", "program": "dft", "energy_above_hull_meV_per_atom": 16, "magnetic_order": "ferrimagnetic"}, "notes_on_the_results": {"notes": ["The plasma frequency is 3.27 eV in the ab plane and 2.17 along c, with a root mean square of 2.95.", "The resistivity times λ is 11.2 × 10⁻¹⁶ Ω m² in the ab plane and 27.3 along c, with a harmonic mean of 13.9.", "The mean plasma frequency is 2.24 eV for the majority spin and 1.91 eV for the minority spin, which add in squares. In these sums the two spins have 0.96 and 0.05 states per eV and atom, with root-mean-square velocities of 1.48 and 5.40 × 10⁵ m/s. With one relaxation time, the current's spin polarisation is 16%, in favour of the majority spin."]}, "run_times": {"this_property": ["r²SCAN single point with band energies, 45 runs (20 atoms, 968 k-points, spin-polarised): from 54 s (bands at 112 k-points) to 4.8 min (bands at 200 k-points) on 16 vCPUs, summing to 91 min.", "BoltzTraP2, band interpolation and Boltzmann transport, 5 runs (20 atoms): from 11 s (44 bands, 112 irreducible k-points) to 35 s (45 bands, 1,600 irreducible k-points) on 4 vCPUs, summing to 89 s.", "BoltzTraP2, band interpolation and Boltzmann transport (20 atoms, 45 bands, 4,300 irreducible k-points): 1.9 min on 32 vCPUs (AMD EPYC).", "Together these used 26 vCPU-hours."]}}